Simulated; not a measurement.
{"material": "amorphous SiO₂/largely crystalline HfO₂ with an oxide layer of 50% Nb and 50% P", "family": "dipole layers between amorphous silica and largely crystalline hafnia", "design": {"dopant": "P", "codopant": "Nb", "share": 50}, "added_cations_1e14_per_cm2": {"Nb": 3.63, "P": 3.63}, "method": "Learned potentials made this structure. NEP89 quenched the two films, and PET-MAD relaxed them, and then, with every mass set to 25 u, melted the middle of the stack at 5000 K, held it at 3200 K for 4.5 ps, cooled it to 1400 K in 9 ps and then to 100 K, and relaxed it. r²SCAN at 500 eV (PAW, Γ point, dipole correction) then relaxed it for up to 12 steps, towards 0.12 eV/Å. Atoms tagged 0 stayed where the potentials put them, and those tagged 2 moved as one body. The undoped stacks' and crystalline oxides' values were calculated beforehand in the DFT code, with the same PAW files. A threshold shift is the vacuum step of a blank, which is the same stack with a layer of HfO₂, less this stack's. In trials with P alone, no chain of bonds joined the silica to the hafnia in 3 of 16 cells. The shift of such a cell is that of two separate faces with the oxide between them, and not of a bonded gate stack.", "check_against_measurements": "This method missed its check: for six elements, differences between mean shifts were 0.32 V off, where 0.25 was allowed and predicting no change gives 0.44. That supports a large change's direction, and not its size. The other quantities are unchecked. No measured shift was compared for Nb. No measured shift was compared for P.", "limits": "There is no silicon channel, gate metal or fixed charge, and the layer was put at the interface by hand. The potentials have no explicit long-range electrostatics. PET-MAD's energies favour large dipoles more than r²SCAN's do, so it probably exaggerates differences between layers. The slab's free faces can set its gap. The melt's height is fixed by an assumed volume for each oxide, which the added thickness mostly repeats.", "note": "This is one small glass. Its step scatters from glass to glass by 0.6 to 1.2 V, depending on the layer, so only the mean of many is a prediction. A state's shares are as the DFT code divides it among the atoms, and another division would give other shares.", "zero_of_the_shifts": "The blank only adds HfO₂ to HfO₂, which should shift nothing, yet its vacuum step lies 0.26 ± 0.05 V from that of the stack with no layer, for an unknown cause. So the zero of these shifts is unsure by about that much, and those from the blank were mostly more negative than the measured ones.", "threshold_shift_of_all_cells_V": {"mean": -0.368, "standard_error": 0.099, "cells": 125, "mean_from_the_stack_with_no_layer": -0.098}, "r2SCAN": {"vacuum_step_hafnia_less_silica_eV": -1.661, "slab_gap_eV": 2.337, "highest_filled_state_shares": {"O": 0.95, "Si": 0.04, "Hf": 0.0, "P": 0.0, "Nb": 0.0}, "lowest_empty_state_shares": {"O": 0.3, "Si": 0.0, "Hf": 0.03, "P": 0.01, "Nb": 0.66}, "threshold_shift_V": -0.197, "largest_force_left_eV_per_angstrom": 0.105, "dopants": {"Nb": {"effective_coordination_number": 4.86, "oxygen_bond_angstrom": 1.935, "share_of_its_oxygens_on_Si": 0.0, "share_of_its_oxygens_on_Hf": 0.59}, "P": {"effective_coordination_number": 3.96, "oxygen_bond_angstrom": 1.534, "share_of_its_oxygens_on_Si": 0.19, "share_of_its_oxygens_on_Hf": 0.5}}, "Si_O_Si_bridges": 47, "oxygens_on_one_Si": 3, "O_O_bonds": 0}, "structure_from_the_learned_potentials": {"cell_angstrom": [10.5, 10.5, 30.0], "elements": "O O Si O Si O O O O O Si Si O O O O O O O Si O O Si O O O O O Si O O O O Si O Si O Si O O Si O O O Si O O O Si O Si Si Si Si Si O O O O O O O O O Si Si Si Si O Si O Si Hf O O O Hf Hf O O O O O O Hf Hf O O O O O O O O O O O O O O O Hf Hf O O Hf Hf O O Hf Hf O O O Hf O O Hf Hf Hf O Hf O O O O O Hf O O Hf Hf O Hf O O O O Hf Hf O O Hf Hf O O O P O O O O O O P Nb O O O O P Nb P O O O O O O O Nb Nb", "tags": "0001001101111000001110110011010100000101011001001011111111001111100000001122122121212221211112212222221121111222212211221121211222112111121211121111111111111111111111111111", "positions_angstrom": [[3.497, 2.172, 6.206], [4.709, 10.22, 8.533], [0.591, 2.062, 8.568], [7.447, 2.584, 9.171], [2.102, 1.363, 6.216], [1.678, 7.81, 5.108], [0.753, 2.213, 10.145], [3.364, 3.657, 11.377], [9.574, 1.588, 8.224], [8.553, 0.495, 10.447], [7.077, 4.051, 9.654], [9.628, 5.263, 11.233], [5.89, 4.029, 10.757], [1.025, 2.388, 5.551], [9.637, 4.157, 6.299], [4.038, 8.484, 5.76], [7.383, 0.137, 8.175], [5.687, 0.768, 6.366], [5.291, 9.766, 12.767], [4.572, 4.688, 11.359], [10.418, 6.044, 10.054], [10.448, 8.305, 8.841], [4.615, 1.013, 9.506], [8.334, 4.63, 10.481], [1.365, 6.654, 7.489], [8.922, 6.267, 7.92], [8.246, 7.606, 10.066], [2.344, 7.815, 9.757], [2.509, 8.99, 5.866], [8.767, 9.216, 12.119], [2.26, 10.498, 5.341], [3.284, 1.209, 10.405], [4.19, 7.248, 8.137], [8.236, 1.189, 9.043], [9.948, 6.637, 5.573], [6.011, 10.142, 7.507], [7.526, 5.428, 5.879], [3.883, 7.329, 9.736], [5.747, 3.474, 6.281], [6.755, 7.548, 12.236], [4.978, 2.168, 6.82], [9.133, 6.468, 12.243], [0.074, 4.133, 11.891], [4.911, 2.234, 8.464], [9.001, 5.64, 6.428], [4.713, 8.292, 10.745], [5.216, 6.1, 6.241], [1.629, 1.094, 7.764], [0.42, 2.545, 11.692], [0.963, 3.523, 7.928], [5.322, 8.265, 12.248], [9.486, 7.061, 9.183], [5.737, 0.73, 12.227], [3.224, 2.102, 11.784], [8.272, 7.76, 11.689], [4.078, 5.897, 10.442], [4.889, 5.055, 12.955], [1.772, 2.044, 12.482], [6.573, 4.87, 8.334], [2.074, 9.091, 7.419], [1.058, 5.437, 16.657], [5.782, 0.834, 10.608], [9.68, 1.728, 12.203], [4.51, 1.703, 12.713], [8.696, 0.411, 12.116], [6.244, 4.941, 6.727], [4.938, 7.596, 6.769], [1.471, 7.997, 8.414], [6.199, 8.6, 7.041], [1.042, 6.544, 5.89], [1.518, 5.007, 5.606], [0.704, 3.779, 6.326], [9.758, 9.404, 20.8], [6.228, 5.896, 19.106], [6.268, 6.558, 23.077], [9.768, 4.035, 22.887], [6.312, 4.266, 20.452], [8.017, 5.443, 23.369], [8.013, 9.322, 24.823], [7.932, 10.387, 21.182], [6.267, 4.034, 22.885], [5.918, 6.061, 15.07], [2.767, 6.557, 23.078], [9.649, 3.526, 16.667], [4.517, 5.444, 23.369], [1.016, 0.195, 23.355], [8.02, 6.883, 24.889], [2.779, 3.488, 17.086], [9.766, 1.314, 23.069], [7.49, 9.765, 15.262], [6.654, 7.907, 17.369], [7.364, 3.747, 18.374], [4.585, 5.097, 21.224], [4.514, 9.323, 24.826], [4.517, 6.882, 24.892], [5.251, 3.47, 16.836], [6.264, 9.286, 22.873], [4.515, 4.069, 24.838], [9.767, 6.56, 23.067], [4.515, 1.627, 24.883], [9.767, 9.289, 22.871], [6.268, 8.033, 24.459], [4.996, 7.471, 18.766], [4.429, 0.066, 21.172], [2.767, 9.284, 22.872], [6.469, 5.137, 17.087], [9.889, 3.93, 20.823], [9.122, 2.326, 20.044], [8.106, 4.858, 21.163], [1.016, 5.443, 23.368], [9.767, 8.031, 24.454], [1.018, 4.069, 24.84], [1.016, 1.626, 24.886], [6.223, 2.283, 20.331], [2.767, 8.032, 24.46], [2.766, 1.31, 23.067], [2.244, 5.763, 18.774], [0.935, 3.749, 17.943], [9.767, 2.776, 24.467], [6.266, 2.776, 24.465], [0.267, 1.83, 17.86], [0.497, 10.388, 17.758], [8.015, 4.069, 24.841], [10.035, 4.849, 18.999], [2.765, 4.033, 22.884], [9.584, 10.238, 19.02], [1.63, 7.487, 15.438], [4.515, 0.194, 23.353], [1.012, 6.882, 24.889], [6.266, 1.31, 23.071], [8.577, 2.203, 18.222], [2.743, 4.702, 20.484], [8.016, 1.627, 24.887], [2.713, 9.394, 20.796], [0.994, 0.008, 21.288], [4.093, 1.509, 17.844], [0.932, 5.462, 21.189], [1.015, 9.322, 24.825], [0.143, 6.778, 19.421], [8.016, 0.197, 23.354], [5.334, 9.589, 18.746], [2.091, 10.434, 16.275], [6.204, 0.383, 20.299], [2.766, 2.776, 24.463], [3.461, 5.741, 14.944], [5.027, 10.035, 16.118], [4.476, 7.421, 13.406], [9.014, 9.809, 14.995], [4.192, 3.68, 19.14], [9.604, 10.337, 16.301], [1.101, 8.192, 20.377], [2.305, 10.159, 18.854], [7.234, 0.659, 18.108], [9.097, 7.623, 20.172], [8.886, 4.622, 15.856], [6.6, 9.686, 16.997], [9.788, 5.305, 14.811], [7.241, 0.962, 12.706], [3.384, 8.122, 17.395], [9.396, 0.181, 13.867], [4.748, 6.056, 14.135], [10.433, 6.978, 15.859], [4.108, 3.05, 17.736], [7.546, 4.025, 15.516], [8.556, 5.862, 16.778], [9.444, 8.311, 14.874], [1.458, 3.278, 19.877], [4.533, 5.959, 17.335], [3.863, 7.803, 20.287], [0.067, 7.8, 17.582], [3.498, 10.191, 17.324], [2.782, 6.358, 16.725]]}, "structure_after_r2SCAN": {"cell_angstrom": [10.5, 10.5, 30.0], "elements": "O O Si O Si O O O O O Si Si O O O O O O O Si O O Si O O O O O Si O O O O Si O Si O Si O O Si O O O Si O O O Si O Si Si Si Si Si O O O O O O O O O Si Si Si Si O Si O Si Hf O O O Hf Hf O O O O O O Hf Hf O O O O O O O O O O O O O O O Hf Hf O O Hf Hf O O Hf Hf O O O Hf O O Hf Hf Hf O Hf O O O O O Hf O O Hf Hf O Hf O O O O Hf Hf O O Hf Hf O O O P O O O O O O P Nb O O O O P Nb P O O O O O O O Nb Nb", "tags": "0001001101111000001110110011010100000101011001001011111111001111100000001122122121212221211112212222221121111222212211221121211222112111121211121111111111111111111111111111", "positions_angstrom": [[3.497, 2.172, 6.206], [4.709, 10.22, 8.533], [0.591, 2.062, 8.568], [7.443, 2.58, 9.173], [2.102, 1.363, 6.216], [1.678, 7.81, 5.108], [0.737, 2.218, 10.148], [3.33, 3.622, 11.307], [9.574, 1.588, 8.224], [8.544, 0.506, 10.45], [7.066, 4.044, 9.65], [9.605, 5.266, 11.231], [5.865, 4.009, 10.739], [1.025, 2.388, 5.551], [9.637, 4.157, 6.299], [4.038, 8.484, 5.76], [7.383, 0.137, 8.175], [5.687, 0.768, 6.366], [5.294, 9.747, 12.756], [4.531, 4.661, 11.308], [10.398, 6.042, 10.055], [10.448, 8.305, 8.841], [4.598, 1.01, 9.497], [8.308, 4.633, 10.492], [1.365, 6.654, 7.489], [8.922, 6.267, 7.92], [8.224, 7.597, 10.05], [2.335, 7.812, 9.759], [2.509, 8.99, 5.866], [8.668, 9.222, 12.097], [2.26, 10.498, 5.341], [3.254, 1.177, 10.388], [4.19, 7.248, 8.137], [8.236, 1.189, 9.043], [9.948, 6.637, 5.573], [6.011, 10.142, 7.507], [7.526, 5.428, 5.879], [3.87, 7.327, 9.723], [5.747, 3.474, 6.281], [6.712, 7.497, 12.217], [4.978, 2.168, 6.82], [9.112, 6.482, 12.231], [0.053, 4.14, 11.895], [4.911, 2.234, 8.464], [9.001, 5.64, 6.428], [4.707, 8.297, 10.715], [5.216, 6.1, 6.241], [1.629, 1.094, 7.764], [0.388, 2.549, 11.691], [0.963, 3.523, 7.928], [5.299, 8.252, 12.216], [9.48, 7.066, 9.177], [5.698, 0.727, 12.221], [3.181, 2.08, 11.757], [8.224, 7.752, 11.67], [4.055, 5.893, 10.425], [4.814, 5.021, 12.908], [1.739, 2.042, 12.479], [6.573, 4.87, 8.334], [2.074, 9.091, 7.419], [0.881, 5.341, 16.496], [5.752, 0.83, 10.607], [9.643, 1.745, 12.21], [4.454, 1.679, 12.704], [8.646, 0.428, 12.119], [6.244, 4.941, 6.727], [4.938, 7.596, 6.769], [1.471, 7.997, 8.414], [6.199, 8.6, 7.041], [1.042, 6.544, 5.89], [1.518, 5.007, 5.606], [0.704, 3.779, 6.326], [9.523, 9.305, 20.671], [6.006, 5.804, 19.003], [6.028, 6.457, 22.95], [9.528, 3.934, 22.761], [6.074, 4.172, 20.333], [7.778, 5.341, 23.243], [7.774, 9.221, 24.696], [7.708, 10.294, 21.054], [6.028, 3.932, 22.759], [5.783, 6.043, 15.026], [2.528, 6.456, 22.952], [9.438, 3.433, 16.553], [4.277, 5.342, 23.242], [0.776, 0.094, 23.228], [7.781, 6.782, 24.763], [2.574, 3.393, 16.971], [9.527, 1.213, 22.942], [7.345, 9.698, 15.164], [6.484, 7.818, 17.295], [7.142, 3.649, 18.269], [4.353, 5.013, 21.102], [4.275, 9.222, 24.7], [4.278, 6.781, 24.766], [5.044, 3.424, 16.711], [6.025, 9.185, 22.747], [4.276, 3.968, 24.712], [9.528, 6.459, 22.941], [4.275, 1.526, 24.757], [9.528, 9.188, 22.745], [6.028, 7.931, 24.333], [4.784, 7.395, 18.68], [4.192, -0.023, 21.048], [2.528, 9.182, 22.746], [6.275, 5.074, 16.998], [9.653, 3.842, 20.698], [8.902, 2.233, 19.926], [7.873, 4.765, 21.037], [0.776, 5.342, 23.241], [9.528, 7.929, 24.328], [0.778, 3.968, 24.713], [0.777, 1.525, 24.759], [5.991, 2.191, 20.234], [2.528, 7.931, 24.333], [2.527, 1.208, 22.941], [2.009, 5.667, 18.642], [0.729, 3.678, 17.819], [9.528, 2.675, 24.34], [6.027, 2.674, 24.339], [0.063, 1.752, 17.776], [0.338, 10.332, 17.684], [7.776, 3.968, 24.715], [9.81, 4.751, 18.874], [2.526, 3.932, 22.757], [9.389, 10.143, 18.895], [1.444, 7.419, 15.322], [4.276, 0.092, 23.227], [0.773, 6.78, 24.763], [6.027, 1.209, 22.944], [8.374, 2.109, 18.107], [2.514, 4.628, 20.358], [7.777, 1.526, 24.761], [2.485, 9.314, 20.675], [0.765, -0.085, 21.162], [3.934, 1.433, 17.71], [0.694, 5.381, 21.062], [0.776, 9.22, 24.699], [-0.096, 6.692, 19.283], [7.777, 0.095, 23.227], [5.133, 9.502, 18.624], [1.909, 10.371, 16.163], [5.976, 0.302, 20.184], [2.527, 2.674, 24.337], [3.328, 5.72, 14.828], [4.862, 9.888, 16.004], [4.403, 7.402, 13.336], [8.873, 9.75, 14.92], [3.988, 3.598, 19.018], [9.437, 10.247, 16.246], [0.872, 8.124, 20.2], [2.156, 10.083, 18.732], [7.022, 0.574, 18.029], [8.861, 7.526, 20.045], [8.674, 4.524, 15.743], [6.442, 9.586, 16.9], [9.579, 5.198, 14.701], [7.193, 1.003, 12.702], [3.176, 8.036, 17.287], [9.298, 0.167, 13.838], [4.64, 6.036, 14.059], [10.25, 6.87, 15.714], [3.912, 2.978, 17.609], [7.339, 3.938, 15.399], [8.367, 5.76, 16.674], [9.305, 8.263, 14.752], [1.241, 3.199, 19.754], [4.328, 5.885, 17.246], [3.627, 7.704, 20.177], [-0.159, 7.68, 17.437], [3.333, 10.12, 17.184], [2.597, 6.283, 16.594]]}, "run_times": ["melt and quench of 2 cells with the learned potential PET-MAD, 64 runs (172 atoms): 2,159 to 6,848 s each on 4 vCPUs (AMD EPYC, Intel Xeon).", "r²SCAN relaxation, 127 runs (172 atoms): 137 to 785 s each on 16 vCPUs (AMD EPYC, Intel Xeon).", "HSE06 single point, 4 runs (172 atoms): 536 to 922 s each on 16 vCPUs (AMD EPYC, Intel Xeon)."]}